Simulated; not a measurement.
{"material": "amorphous SiO₂/largely crystalline HfO₂ with an oxide layer of 75% P and 25% In", "family": "dipole layers between amorphous silica and largely crystalline hafnia", "design": {"dopant": "P", "codopant": "In", "share": 25}, "added_cations_1e14_per_cm2": {"In": 1.81, "P": 5.44}, "method": "Learned potentials made this structure. NEP89 quenched the two films, and PET-MAD relaxed them, and then, with every mass set to 25 u, melted the middle of the stack at 5000 K, held it at 3200 K for 4.5 ps, cooled it to 1400 K in 9 ps and then to 100 K, and relaxed it. r²SCAN at 500 eV (PAW, Γ point, dipole correction) then relaxed it for up to 12 steps, towards 0.12 eV/Å. Atoms tagged 0 stayed where the potentials put them, and those tagged 2 moved as one body. The undoped stacks' and crystalline oxides' values were calculated beforehand in the DFT code, with the same PAW files. A threshold shift is the vacuum step of a blank, which is the same stack with a layer of HfO₂, less this stack's. In trials with P alone, no chain of bonds joined the silica to the hafnia in 3 of 16 cells. The shift of such a cell is that of two separate faces with the oxide between them, and not of a bonded gate stack.", "check_against_measurements": "This method missed its check: for six elements, differences between mean shifts were 0.32 V off, where 0.25 was allowed and predicting no change gives 0.44. That supports a large change's direction, and not its size. The other quantities are unchecked. No measured shift was compared for In. No measured shift was compared for P.", "limits": "There is no silicon channel, gate metal or fixed charge, and the layer was put at the interface by hand. The potentials have no explicit long-range electrostatics. PET-MAD's energies favour large dipoles more than r²SCAN's do, so it probably exaggerates differences between layers. The slab's free faces can set its gap. The melt's height is fixed by an assumed volume for each oxide, which the added thickness mostly repeats.", "note": "This is one small glass. Its step scatters from glass to glass by 0.6 to 1.2 V, depending on the layer, so only the mean of many is a prediction. A state's shares are as the DFT code divides it among the atoms, and another division would give other shares.", "zero_of_the_shifts": "The blank only adds HfO₂ to HfO₂, which should shift nothing, yet its vacuum step lies 0.26 ± 0.05 V from that of the stack with no layer, for an unknown cause. So the zero of these shifts is unsure by about that much, and those from the blank were mostly more negative than the measured ones.", "threshold_shift_of_all_cells_V": {"mean": -0.354, "standard_error": 0.098, "cells": 124, "mean_from_the_stack_with_no_layer": -0.081}, "r2SCAN": {"vacuum_step_hafnia_less_silica_eV": -1.14, "slab_gap_eV": 3.873, "highest_filled_state_shares": {"O": 0.95, "Si": 0.02, "Hf": 0.01, "In": 0.0, "P": 0.02}, "lowest_empty_state_shares": {"O": 0.52, "Si": 0.02, "Hf": 0.01, "In": 0.39, "P": 0.06}, "threshold_shift_V": -0.486, "largest_force_left_eV_per_angstrom": 0.428, "dopants": {"In": {"effective_coordination_number": 4.6, "oxygen_bond_angstrom": 2.085, "share_of_its_oxygens_on_Si": 0.1, "share_of_its_oxygens_on_Hf": 0.6}, "P": {"effective_coordination_number": 3.9, "oxygen_bond_angstrom": 1.542, "share_of_its_oxygens_on_Si": 0.14, "share_of_its_oxygens_on_Hf": 0.59}}, "Si_O_Si_bridges": 47, "oxygens_on_one_Si": 3, "O_O_bonds": 0}, "structure_from_the_learned_potentials": {"cell_angstrom": [10.5, 10.5, 30.0], "elements": "O O O Si O Si Si Si O O O O O O Si O Si Si O O O O O O Si O Si O O Si Si Si O Si O O O Si Si O O O O O O O O Si O O O Si O Si O O O O O O Si O Si O Si O Si O Si O Si O O O O O O O Hf O O O O O O Hf Hf Hf O Hf O Hf O O Hf O O O O O O O O O O Hf O O Hf O O O O Hf O Hf Hf O O O O Hf O Hf O O Hf O O O Hf Hf O O Hf Hf Hf Hf O Hf Hf O O Hf In P O O O O O O O In O O O O O P P O O O P P O P O O", "tags": "10100011111111100111100011000101010111110011101110101110000000100111000011211211212212221111122212121121122211221111222221211221111121222221222111111111111111111111111111", "positions_angstrom": [[5.037, 7.851, 11.382], [4.009, 0.845, 5.795], [1.121, 1.577, 12.139], [4.506, 9.771, 5.91], [3.148, 3.468, 6.263], [2.521, 4.906, 6.859], [3.092, 4.918, 9.795], [9.088, 2.971, 9.305], [5.315, 10.294, 12.351], [9.549, 5.898, 11.494], [9.265, 2.665, 12.581], [10.052, 9.174, 12.242], [4.44, 5.542, 10.446], [7.39, 8.798, 11.922], [5.202, 1.4, 12.285], [4.399, 2.02, 8.155], [7.486, 9.611, 6.102], [3.922, 1.994, 9.731], [3.612, 1.543, 12.685], [2.92, 0.795, 10.246], [8.397, 0.59, 11.318], [7.993, 0.663, 5.96], [10.472, 0.589, 6.345], [8.596, 8.468, 5.687], [5.906, 9.208, 11.394], [6.954, 6.136, 11.041], [9.773, 7.464, 6.243], [3.448, 8.718, 5.199], [9.188, 4.302, 8.373], [2.466, 0.741, 11.825], [3.411, 1.947, 6.858], [8.077, 6.023, 12.19], [0.634, 7.739, 5.354], [0.2, 2.848, 11.844], [2.069, 1.305, 7.516], [2.141, 9.656, 12.137], [1.203, 7.055, 12.469], [8.725, 9.522, 11.38], [0.711, 5.712, 11.665], [7.873, 2.966, 10.386], [2.666, 6.396, 6.151], [0.243, 10.16, 8.74], [8.907, 8.833, 9.918], [1.69, 5.548, 10.36], [0.838, 4.263, 12.425], [9.349, 5.873, 6.17], [5.922, 9.782, 9.866], [1.001, 8.553, 11.807], [0.907, 8.172, 10.212], [8.902, 1.745, 8.239], [5.199, 1.927, 10.705], [9.834, 4.478, 6.884], [3.054, 3.337, 10.061], [7.964, 2.094, 11.783], [10.443, 2.925, 10.226], [1.863, 9.152, 7.039], [10.144, 7.732, 7.82], [6.03, 9.548, 5.329], [9.42, 3.087, 6.079], [0.948, 4.583, 7.033], [9.185, 1.55, 6.638], [3.348, 5.159, 8.216], [5.542, 6.702, 10.358], [7.209, 9.273, 7.664], [2.166, 7.961, 5.925], [6.626, 2.111, 12.684], [10.302, 8.666, 9.129], [7.718, 4.809, 13.376], [1.078, 0.036, 7.4], [4.611, 9.432, 7.508], [5.838, 8.989, 8.462], [5.655, 7.423, 8.851], [3.223, 0.823, 20.841], [3.527, 7.514, 17.323], [1.762, 4.368, 24.749], [5.569, 4.874, 17.42], [0.735, 7.932, 21.156], [4.201, 0.859, 24.799], [9.955, 0.787, 19.383], [5.852, 4.263, 21.139], [1.797, 2.621, 22.792], [8.35, 4.437, 20.809], [1.761, 0.868, 24.745], [7.013, 7.862, 24.75], [3.149, 4.468, 20.813], [5.638, 4.362, 23.276], [0.39, 4.364, 23.273], [8.306, 6.111, 24.373], [0.647, 4.373, 21.173], [7.222, 2.595, 20.701], [5.898, 2.649, 19.222], [1.899, 6.107, 20.653], [8.185, 7.002, 13.614], [4.203, 4.361, 24.799], [5.638, 0.86, 23.276], [9.451, 0.864, 24.801], [8.764, 9.625, 19.114], [1.799, 9.612, 22.791], [7.831, 2.893, 16.311], [9.454, 4.363, 24.799], [0.192, 6.083, 19.35], [3.439, 9.721, 18.863], [9.77, 2.616, 22.983], [0.863, 9.664, 18.993], [8.305, 7.653, 20.642], [8.305, 9.61, 24.375], [9.775, 9.616, 22.985], [4.522, 2.61, 22.986], [7.327, 9.598, 20.641], [3.389, 2.638, 19.104], [7.048, 6.113, 22.79], [9.773, 6.113, 22.98], [5.29, 6.156, 19.625], [4.634, 4.241, 19.334], [5.883, 8.006, 21.104], [9.869, 4.29, 19.535], [8.304, 2.613, 24.376], [4.523, 9.61, 22.983], [7.049, 9.607, 22.792], [7.013, 4.365, 24.746], [1.763, 7.861, 24.743], [4.675, 0.964, 19.3], [1.799, 6.109, 22.787], [2.201, 9.437, 17.223], [2.176, 5.589, 16.137], [4.523, 6.11, 22.983], [0.387, 0.866, 23.276], [5.929, 0.893, 21.108], [5.964, 9.723, 19.162], [2.596, 5.612, 18.592], [2.114, 9.597, 20.664], [2.092, 2.605, 20.681], [9.455, 7.861, 24.796], [9.9, 3.856, 17.406], [0.39, 7.862, 23.271], [5.641, 7.86, 23.276], [3.054, 6.11, 24.372], [3.053, 2.612, 24.374], [4.203, 7.86, 24.8], [7.025, 6.115, 20.692], [3.054, 9.609, 24.374], [7.047, 2.611, 22.793], [7.01, 0.861, 24.746], [4.823, 8.055, 19.091], [0.608, 4.327, 15.804], [2.35, 6.508, 17.357], [1.882, 1.051, 17.426], [3.149, 7.744, 20.381], [7.255, 5.87, 15.788], [5.494, 0.851, 14.776], [6.208, 7.374, 17.523], [0.906, 2.392, 15.338], [1.164, 7.532, 17.384], [9.953, 7.98, 19.381], [1.333, 10.356, 15.468], [9.604, 1.279, 17.342], [9.617, 5.45, 14.99], [4.936, 1.162, 17.269], [8.467, 0.939, 20.796], [8.845, 2.607, 17.319], [1.768, 1.265, 15.905], [0.69, 0.722, 21.108], [7.785, 5.66, 18.412], [3.855, 9.81, 16.097], [4.529, 0.7, 15.87], [8.2, 5.734, 14.574], [8.482, 2.686, 18.897], [6.66, 5.928, 17.378], [0.536, 2.617, 19.42], [3.225, 1.638, 15.436]]}, "structure_after_r2SCAN": {"cell_angstrom": [10.5, 10.5, 30.0], "elements": "O O O Si O Si Si Si O O O O O O Si O Si Si O O O O O O Si O Si O O Si Si Si O Si O O O Si Si O O O O O O O O Si O O O Si O Si O O O O O O Si O Si O Si O Si O Si O Si O O O O O O O Hf O O O O O O Hf Hf Hf O Hf O Hf O O Hf O O O O O O O O O O Hf O O Hf O O O O Hf O Hf Hf O O O O Hf O Hf O O Hf O O O Hf Hf O O Hf Hf Hf Hf O Hf Hf O O Hf In P O O O O O O O In O O O O O P P O O O P P O P O O", "tags": "10100011111111100111100011000101010111110011101110101110000000100111000011211211212212221111122212121121122211221111222221211221111121222221222111111111111111111111111111", "positions_angstrom": [[5.228, 7.758, 11.431], [4.009, 0.845, 5.795], [1.059, 1.458, 11.971], [4.506, 9.771, 5.91], [3.148, 3.468, 6.263], [2.521, 4.906, 6.859], [3.173, 4.855, 9.786], [9.113, 2.978, 9.289], [5.11, 10.206, 12.364], [9.665, 5.753, 11.193], [9.296, 2.652, 12.538], [10.064, 9.163, 12.193], [4.504, 5.502, 10.433], [7.389, 9.119, 11.958], [5.156, 1.346, 12.471], [4.399, 2.02, 8.155], [7.486, 9.611, 6.102], [3.97, 1.939, 9.753], [3.47, 1.514, 12.563], [2.93, 0.717, 10.128], [8.67, 0.666, 11.075], [7.993, 0.663, 5.96], [10.472, 0.589, 6.345], [8.596, 8.468, 5.687], [5.881, 9.238, 11.411], [7.078, 6.064, 10.672], [9.773, 7.464, 6.243], [3.448, 8.718, 5.199], [9.188, 4.302, 8.373], [2.44, 0.651, 11.689], [3.411, 1.947, 6.858], [8.177, 5.917, 11.8], [0.634, 7.739, 5.354], [0.216, 2.79, 11.798], [2.069, 1.305, 7.516], [2.155, 9.569, 12.039], [1.153, 7.001, 12.445], [8.766, 9.59, 11.318], [0.764, 5.66, 11.595], [7.9, 3.019, 10.363], [2.666, 6.396, 6.151], [0.243, 10.16, 8.74], [8.894, 8.771, 9.915], [1.791, 5.481, 10.377], [0.846, 4.242, 12.511], [9.349, 5.873, 6.17], [5.871, 9.774, 9.868], [0.983, 8.501, 11.759], [0.9, 8.106, 10.17], [8.902, 1.745, 8.239], [5.175, 1.881, 10.803], [9.834, 4.478, 6.884], [3.09, 3.288, 10.057], [8.04, 2.041, 11.682], [10.482, 3.008, 10.198], [1.863, 9.152, 7.039], [10.144, 7.732, 7.82], [6.03, 9.548, 5.329], [9.42, 3.087, 6.079], [0.948, 4.583, 7.033], [9.185, 1.55, 6.638], [3.348, 5.159, 8.216], [5.591, 6.668, 10.298], [7.209, 9.273, 7.664], [2.166, 7.961, 5.925], [6.76, 1.861, 12.561], [10.293, 8.66, 9.119], [7.823, 4.804, 13.052], [1.078, 0.036, 7.4], [4.611, 9.432, 7.508], [5.838, 8.989, 8.462], [5.655, 7.423, 8.851], [3.234, 1.006, 20.196], [3.523, 7.689, 16.603], [1.804, 4.563, 24.05], [5.59, 5.09, 16.817], [0.742, 8.105, 20.483], [4.243, 1.054, 24.1], [10.064, 0.863, 18.529], [5.876, 4.478, 20.445], [1.839, 2.816, 22.093], [8.388, 4.676, 20.166], [1.803, 1.063, 24.046], [7.056, 8.057, 24.05], [3.151, 4.645, 20.139], [5.681, 4.557, 22.576], [0.432, 4.56, 22.574], [8.349, 6.306, 23.674], [0.671, 4.567, 20.468], [7.264, 2.846, 19.977], [5.837, 2.834, 18.594], [1.921, 6.285, 19.96], [8.199, 7.034, 13.074], [4.246, 4.556, 24.1], [5.68, 1.055, 22.578], [9.494, 1.059, 24.102], [8.776, 9.753, 18.39], [1.841, 9.808, 22.092], [7.918, 3.37, 15.481], [9.496, 4.558, 24.1], [0.255, 6.274, 18.637], [3.417, 9.919, 18.167], [9.812, 2.811, 22.284], [0.867, 9.656, 18.301], [8.298, 7.882, 20.044], [8.347, 9.806, 23.676], [9.817, 9.811, 22.286], [4.564, 2.806, 22.287], [7.352, 9.84, 19.927], [3.329, 2.811, 18.417], [7.091, 6.308, 22.091], [9.815, 6.308, 22.281], [5.261, 6.352, 18.988], [4.595, 4.438, 18.665], [5.885, 8.238, 20.386], [9.865, 4.512, 18.82], [8.346, 2.808, 23.677], [4.566, 9.805, 22.284], [7.092, 9.802, 22.093], [7.055, 4.56, 24.047], [1.805, 8.057, 24.044], [4.673, 1.151, 18.718], [1.842, 6.305, 22.088], [2.168, 9.489, 16.574], [2.273, 5.657, 15.415], [4.566, 6.306, 22.284], [0.43, 1.062, 22.577], [5.991, 1.084, 20.439], [5.953, 9.953, 18.483], [2.644, 5.777, 17.88], [2.121, 9.766, 19.998], [2.042, 2.792, 19.978], [9.497, 8.056, 24.097], [10.034, 4.059, 16.691], [0.433, 8.057, 22.572], [5.684, 8.055, 22.577], [3.097, 6.305, 23.672], [3.096, 2.807, 23.675], [4.246, 8.055, 24.101], [7.038, 6.315, 20.004], [3.097, 9.804, 23.674], [7.089, 2.806, 22.094], [7.053, 1.057, 24.047], [4.827, 8.261, 18.45], [0.654, 4.467, 14.909], [2.387, 6.618, 16.605], [1.486, 1.126, 16.934], [3.146, 7.931, 19.702], [7.209, 6.154, 15.25], [5.221, 1.429, 14.231], [6.153, 7.619, 16.916], [0.639, 2.434, 14.757], [1.18, 7.612, 16.574], [9.901, 8.089, 18.744], [1.286, 10.46, 14.886], [9.32, 1.562, 16.712], [9.633, 5.786, 14.654], [4.928, 1.426, 16.669], [8.509, 1.206, 19.867], [8.795, 3.008, 16.598], [1.503, 1.386, 15.412], [0.713, 0.857, 20.358], [7.78, 5.99, 17.823], [3.806, 10.107, 15.428], [4.306, 1.052, 15.359], [8.231, 5.872, 14.143], [8.287, 3.274, 18.082], [6.64, 6.184, 16.788], [0.41, 2.786, 18.788], [2.974, 1.946, 15.148]]}, "run_times": ["melt and quench of 2 cells with the learned potential PET-MAD, 64 runs (170 atoms): 2,141 to 4,055 s each on 4 vCPUs (AMD EPYC, Intel Xeon).", "r²SCAN relaxation, 128 runs (170 atoms): 120 to 1,456 s each on 16 vCPUs (AMD EPYC, Intel Xeon).", "HSE06 single point, 4 runs (170 atoms): 403 to 1,291 s each on 16 vCPUs (AMD EPYC, Intel Xeon)."]}